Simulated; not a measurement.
{"formula": "ScCu2Ga", "space_group": "P6_3/mmc", "property": "electric field gradients and quadrupole couplings", "method": {"name": "r²SCAN", "program": "dft", "known_error": "In our tests on 74 crystals, 83 quadrupole couplings of various elements lay typically 10% from the measured ones, and within 25% four times in five, though small ones can be far off."}, "notes": ["The gradients are for atoms at rest. Vzz is the tensor's principal value of largest size. A coupling is the size of eQVzz/h, for the isotope's tabulated quadrupole moment Q (Stone, IAEA, INDC(NDS)-0833, 2021)."], "caution": "Some of these results are doubtful; see the notes after them.", "values": {"sites": {"Sc": {"Vzz_1e21_V_per_m2": -1.2, "asymmetry": 0.0, "isotope": "45Sc", "quadrupole_coupling_size_MHz": 6.4, "highest_NQR_line_MHz": 1.37}, "Cu": {"Vzz_1e21_V_per_m2": -0.85, "asymmetry": 0.0, "Vzz_axis": "along c (along its bonds to Cu and Sc)", "isotope": "63Cu", "quadrupole_coupling_size_MHz": 4.54, "highest_NQR_line_MHz": 2.27}, "Ga": {"Vzz_1e21_V_per_m2": 11.0, "asymmetry": 0.0, "isotope": "69Ga", "quadrupole_coupling_size_MHz": 45.6, "highest_NQR_line_MHz": 22.8}}}, "structure": {"cell": {"a": 4.169, "c": 8.024}, "sites": [["Sc", "2c", "1/3", "2/3", 0.25], ["Cu", "4f", "1/3", "2/3", 0.5866], ["Ga", "2a", 0, 0, 0]], "relaxed_in": "r²SCAN", "starting_structure": "a calculated one from the Alexandria database"}, "ground_state": {"method": "r²SCAN", "program": "dft", "energy_above_hull_meV_per_atom": 18, "magnetic_order": "none"}, "notes_on_the_results": {"notes": ["By Löwdin's projections, Cu's d orbitals hold 9.69 electrons, and dxy + dx²−y² − (dxz + dyz)/2 − dz² is 0.00, with z along the axis of Vzz. These counts move charge from anions to cations, so they compare only between sites with like neighbours, and to about 0.03 electron. A positive imbalance makes Vzz more positive, but uneven p orbitals, which aren't counted, often outweigh it.", "At Sc and Ga, a coarser mesh of k-points may change the gradient by up to a quarter, or by 0.04 × 10²¹ V/m² where it is small."]}, "run_times": {"this_property": ["r²SCAN single point with electric field gradients (8 atoms, 4,000 k-points): 14 s on 16 vCPUs (AMD EPYC).", "r²SCAN single point with electric field gradients (8 atoms, 1,800 k-points): 34 s on 4 vCPUs (AMD EPYC).", "r²SCAN single point (8 atoms, 864 k-points): 27 s on 4 vCPUs (AMD EPYC).", "Together these used 7.8 vCPU-minutes."]}}